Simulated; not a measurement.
{"conductor": "RhAl (CsCl type)", "grain_boundary": "asymmetric 43.2° boundary (5 -8 4)/(-10 -2 1) (Σ35)", "series": ["Asymmetric high-angle grain boundaries in RhAl (CsCl type)", "The asymmetric 43.2° boundary (5 -8 4)/(-10 -2 1) (Σ35) in cubic conductors"], "method_of_the_energies": "Plane-wave PAW DFT in our DFT code, at 0 K, without vibrations or spin–orbit coupling. The periodic cell has 222 atoms, and two boundaries about 17 Å apart, which an inversion makes alike. r²SCAN relaxed its atoms (to 0.015 eV/Å, on a coarser mesh, and without the program's test for saddles) and its third vector. The energies are single points on a mesh of 24 k-points in the whole zone, in a single layer along the normal, with a Gaussian smearing of 0.15 eV extrapolated to none, and with the search for lower electronic states on. Those in PBEsol and RPBE are on r²SCAN's structures, scaled evenly to each method's own bulk volume. The plane waves fade out smoothly around 450 eV in r²SCAN, 450 eV in PBEsol and 450 eV in RPBE. The boundary's energy is the excess over the perfect crystal, on the same k-points in the plane, so that much of their error cancels.", "method_of_the_resistance": "Landauer transmission at zero bias between two semi-infinite perfect crystals, from plane-wave PAW DFT in our DFT code, in r²SCAN, PBEsol and LAK (the meta-GGA of Lebeda, Aschebrock and Kümmel), all on one structure. The junction's potential comes from a slab of 318 atoms, with about 15 Å or more of each crystal, k-points that span 38 Å or more, a Gaussian smearing of 0.1 eV and no search for lower electronic states. Each crystal's potential comes from a bulk run of its own. The plane waves fade out smoothly around 450 eV in r²SCAN, 360 eV in PBEsol and 570 eV in LAK. The conductance per area, G, is averaged over the electrons' energies at 300 K, with the atoms at rest, and is summed over 58 inequivalent k-points in r²SCAN, on a fixed mesh of 14×8. With G₁ and G₂ the perfect crystals' ballistic conductances, the specific resistance is 1/G − (1/G₁ + 1/G₂)/2, a formula that takes the arriving electrons' directions to be randomised. 1 fΩ m² is 10⁻¹⁵ Ω m². The junction is one boundary of the periodic cell, cut midway to the next on each side, and not relaxed again. The program's second, refined self-consistent run was left out.", "structure_found_by": "Learned potentials only proposed the structures. 4 independent searches, and one more from their best, made 22,619 trials on the learned NEP89 and PET-MAD-XS, many with annealing, that varied the grains' slide and the boundary's number of atoms, and exchanged unlike atoms, at the crystal's own composition. The learned PET-MAD ranked the best, and another learned potential annealed the lowest again. r²SCAN relaxed 15 candidates, and this is the lowest that ended soundly, as the relaxation's mesh ranked them. No larger repeat was tried, and the search kept the boundary to a layer about 10 Å thick.", "tests": "These tests began from our usual meshes, which have a single layer of k-points along the normal. We tested one randomly drawn high-angle boundary in each of nine conductors, in r²SCAN. Grains about 1.7 times as thick changed the energy by at most 3%. Outside MoSi2, they changed the resistance by 4% in Cu and by under 2% in the rest. In six, 18 Å of each crystal in place of 11, and a finer sum over k-points, each changed the resistance by under 1%. MoSi2's changed by 7% with a longer slab and by 2% with a finer sum. Searches twice as long, from other seeds, changed the energy by at most 1.9% for eight boundaries in elemental metals and eight in compounds, but two of their resistances by 5 and 9%. For one boundary each in CoAl, RhAl, IrAl, NiSi and NiSi2, 22 Å of each crystal in place of 15 changed the resistance by at most 0.4%, though a crystal's potential had strayed by up to 0.5 eV. On 15 ordered grain boundaries in 11 conductors, 25 Å of each crystal in the slab changed the resistance by at most 0.5%. As a second code, SIESTA with TBtrans repeated 21 of our smaller general boundaries and faults in PBEsol, on the same structures and by the same formula. Of those, 9 had guests, and all were drawn at random. Our DFT code's whole resistance differed from SIESTA's by a median 0.9%, and by at most 19%.", "lab_check": "We found no usable measurement of the resistance of a boundary or fault in such a compound. On elemental metals' clean boundaries this method missed its lab check, as in earlier studies, since real polycrystals resisted up to several times as much. These energies haven't been compared with measurements.", "geometry": {"chosen": "At random, from the boundaries with unlike planes on the two sides that fit a small periodic cell, are turned by over 15° and lie over 10° from a symmetric one, leaving out those near Σ3 to Σ11. It stands for a general boundary, but isn't a draw from a real film's.", "lower grain": {"plane": "(5 -8 4)", "along_x": "[0 -1 -2]"}, "upper grain": {"plane": "(-10 -2 1)", "along_x": "[0 -1 -2]"}, "disorientation_deg": 43.2, "that_smallest_equivalent_rotation's_axis_from_the_boundary's_normal_deg": 38, "sigma": 35, "largest_strain_of_either_grain_in_the_plane_percent": 0.0, "r²SCAN_lattice_constants_A": [2.979, 2.979, 2.979]}, "energy_J_m2": {"r²SCAN": 1.73, "PBEsol": 1.69, "RPBE": 1.47}, "resistance": {"r²SCAN": {"specific_resistance_fOhm_m2": 3.31, "conductance_per_fOhm_m2": 0.1796, "perfect_crystal's_ballistic_conductance_per_fOhm_m2": {"lower grain": 0.425, "upper grain": 0.461}, "percent_of_channels_reflected": {"lower grain": 57.8, "upper grain": 61.1}, "percent_that_must_reflect_for_want_of_a_channel_at_the_same_wavevector_of_this_cell": {"lower grain": 4.0, "upper grain": 11.0}, "change_in_the_resistance_on_every_other_k_point_percent": -0.1}, "PBEsol": {"specific_resistance_fOhm_m2": 3.19, "conductance_per_fOhm_m2": 0.1851, "perfect_crystal's_ballistic_conductance_per_fOhm_m2": {"lower grain": 0.435, "upper grain": 0.472}, "percent_of_channels_reflected": {"lower grain": 57.5, "upper grain": 60.8}, "percent_that_must_reflect_for_want_of_a_channel_at_the_same_wavevector_of_this_cell": {"lower grain": 3.0, "upper grain": 11.0}, "change_in_the_resistance_on_every_other_k_point_percent": 0.4}, "LAK": {"specific_resistance_fOhm_m2": 3.51, "conductance_per_fOhm_m2": 0.1709, "perfect_crystal's_ballistic_conductance_per_fOhm_m2": {"lower grain": 0.409, "upper grain": 0.445}, "percent_of_channels_reflected": {"lower grain": 58.2, "upper grain": 61.6}, "percent_that_must_reflect_for_want_of_a_channel_at_the_same_wavevector_of_this_cell": {"lower grain": 4.0, "upper grain": 11.0}, "change_in_the_resistance_on_every_other_k_point_percent": -2.2}}, "its_range_across_methods_as_percent_of_their_mean": 9.3, "resistivity_that_one_such_boundary_across_a_line_every_10_nm_would_add_uOhm_cm": {"r²SCAN": 33.1, "PBEsol": 31.9, "LAK": 35.1}, "resistance_over_that_of_a_wall_that_scatters_every_electron_at_random": {"r²SCAN": 1.5, "PBEsol": 1.4, "LAK": 1.5}, "copper_by_the_same_methods": {"of": "the same boundary", "specific_resistance_fOhm_m2": {"r²SCAN": 0.178, "PBEsol": 0.177, "LAK": 0.183}, "this_one's_over_that": {"r²SCAN": 19, "PBEsol": 18, "LAK": 19}}, "another_form_of_this_boundary": {"about": "In r²SCAN, the highest form on which one of the searches ended, as the relaxation's mesh ranked them.", "energy_J_m2": 1.82, "specific_resistance_fOhm_m2": 3.84}, "the_boundary": {"about": "In r²SCAN, against the perfect crystal with as many atoms. An atom is disturbed if its dozen or so nearest neighbours lie, as a root mean square, over 0.26 Å from their places on either side, where one of the wrong element counts as missing.", "repeat's_area_A2": 90.9, "excess_volume_A3_per_A2": 0.44, "disturbed_atoms_per_nm2": 42.9, "thickness_of_their_layer_A": 7.8, "change_in_pairs_within_2.78_A_per_nm2": {"Al–Al": 11.0, "Al–Rh": -30.8, "Rh–Rh": 2.2}, "shortest_distances_A": {"Al–Al": {"here": 2.54, "in_the_bulk": 2.98}, "Al–Rh": {"here": 2.37, "in_the_bulk": 2.58}, "Rh–Rh": {"here": 2.71, "in_the_bulk": 2.98}}, "roomiest_hole's_distance_to_its_atoms_A": {"here": 2.09, "in_the_bulk": 1.67}}, "structure": {"repeat_in_the_plane_A": [[6.6602, 0.0, 0.0], [0.0, 13.6494, 0.0]], "lower_crystal": {"fills_the_heights_below_A": -0.073, "vectors_A": [[-6.6602, 0.0, 0.0], [0.0, -13.6494, 0.0], [2.6641, 3.2499, 0.2907]], "atoms_A": [["Rh", 3.33, 0.0, 0.0], ["Al", 1.332, 1.625, 0.145]]}, "atoms_between_A": [["Rh", 3.33, 0.0, 0.0], ["Al", 1.332, 1.634, 0.181], ["Rh", 5.999, 3.264, 0.325], ["Al", 4.004, 4.882, 0.468], ["Rh", 2.004, 6.492, 0.593], ["Al", 0.0, 8.112, 0.716], ["Rh", 4.662, 9.732, 0.842], ["Al", 2.667, 11.361, 0.959], ["Rh", 0.665, 12.998, 1.138], ["Al", 5.335, 0.985, 1.322], ["Rh", 3.337, 2.616, 1.48], ["Al", 1.343, 4.229, 1.646], ["Rh", 6.001, 5.847, 1.759], ["Al", 4.002, 7.456, 1.896], ["Rh", 1.995, 9.078, 1.999], ["Al", -0.002, 10.703, 2.128], ["Rh", 4.665, 12.344, 2.282], ["Al", 2.665, 0.344, 2.478], ["Rh", 0.666, 1.973, 2.628], ["Al", 5.349, 3.585, 2.847], ["Rh", 3.358, 5.182, 2.955], ["Al", 1.35, 6.803, 3.082], ["Rh", 6.005, 8.421, 3.19], ["Al", 3.994, 10.035, 3.287], ["Rh", 2.0, 11.672, 3.373], ["Al", 0.0, 13.344, 3.604], ["Rh", 4.681, 1.328, 3.771], ["Al", 2.683, 2.935, 4.019], ["Rh", 0.694, 4.545, 4.107], ["Al", 5.363, 6.158, 4.286], ["Rh", 3.348, 7.769, 4.345], ["Al", 1.316, 9.372, 4.509], ["Rh", 5.979, 11.012, 4.561], ["Al", 4.013, 12.685, 4.712], ["Rh", 1.986, 0.664, 4.861], ["Al", 0.055, 2.273, 5.265], ["Rh", 4.735, 3.899, 5.358], ["Al", 2.743, 5.495, 5.466], ["Rh", 0.728, 7.12, 5.54], ["Rh", 3.307, 10.345, 5.686], ["Al", 5.352, 8.723, 5.708], ["Al", 1.316, 11.973, 5.71], ["Rh", 6.015, 13.603, 6.051], ["Al", 4.039, 1.657, 6.264], ["Rh", 2.091, 3.226, 6.478], ["Al", 0.095, 4.835, 6.666], ["Rh", 4.797, 6.487, 6.758], ["Al", 2.723, 8.131, 6.882], ["Al", 5.235, 11.34, 6.939], ["Rh", 0.674, 9.825, 6.96], ["Rh", 3.158, 12.984, 6.995], ["Rh", 6.103, 2.545, 7.759], ["Rh", 2.199, 5.895, 7.849], ["Al", 0.15, 7.518, 8.06], ["Rh", 4.74, 9.082, 8.12], ["Al", 0.732, 12.594, 8.125], ["Al", 2.731, 10.708, 8.136], ["Al", 3.994, 3.999, 8.207], ["Al", 2.062, 1.471, 8.347], ["Al", 4.883, 0.3, 8.391], ["Rh", 2.121, 8.479, 9.307], ["Al", 4.353, 6.766, 9.324], ["Rh", 5.359, 11.629, 9.339], ["Al", 0.554, 5.154, 9.39], ["Rh", 2.728, 12.864, 9.671], ["Rh", 0.108, 0.564, 9.873], ["Al", 6.303, 9.371, 10.046], ["Rh", 4.077, 1.908, 10.05], ["Rh", 1.351, 3.042, 10.28], ["Rh", 5.254, 4.412, 10.518], ["Al", 3.381, 10.528, 10.584], ["Rh", 2.637, 5.715, 10.806], ["Al", 0.743, 11.877, 10.808], ["Rh", 0.026, 7.038, 11.006], ["Al", 4.728, 13.257, 11.136], ["Al", 2.111, 0.888, 11.386], ["Rh", 4.034, 8.296, 11.434], ["Al", 6.041, 2.22, 11.602], ["Al", 3.299, 3.501, 11.843], ["Rh", 1.379, 9.615, 11.846], ["Al", 0.657, 4.748, 12.116], ["Rh", 5.392, 10.909, 12.131], ["Al", 4.706, 6.037, 12.348], ["Rh", 2.727, 12.22, 12.452], ["Al", 2.026, 7.316, 12.636], ["Rh", 0.063, 13.537, 12.713], ["Rh", 4.051, 1.2, 12.993], ["Al", 6.024, 8.598, 12.996], ["Rh", 1.374, 2.486, 13.249], ["Al", 3.388, 9.908, 13.376], ["Rh", 5.355, 3.776, 13.513], ["Al", 0.72, 11.228, 13.686], ["Rh", 2.694, 5.077, 13.771], ["Al", 4.724, 12.541, 13.981], ["Rh", 0.035, 6.357, 14.047], ["Al", 2.055, 0.202, 14.277], ["Rh", 4.039, 7.64, 14.354], ["Al", 6.047, 1.504, 14.551], ["Rh", 1.371, 8.937, 14.686], ["Al", 3.368, 2.809, 14.827], ["Rh", 5.374, 10.247, 14.984], ["Al", 0.701, 4.095, 15.091], ["Rh", 2.716, 11.558, 15.293], ["Al", 4.701, 5.382, 15.366], ["Rh", 0.051, 12.865, 15.578], ["Al", 2.031, 6.677, 15.653], ["Rh", 4.047, 0.518, 15.878], ["Al", 6.029, 7.966, 15.951], ["Rh", 1.379, 1.814, 16.159], ["Al", 3.367, 9.266, 16.259], ["Rh", 5.373, 3.101, 16.44], ["Al", 0.71, 10.577, 16.57]], "upper_crystal": {"fills_the_heights_above_A": 16.643, "vectors_A": [[-6.6602, 0.0, 0.0], [0.0, -13.6494, 0.0], [-2.6641, 1.2999, 0.2907]], "atoms_A": [["Rh", 2.708, -2.748, 18.169], ["Al", 0.71, -3.073, 16.57]]}}, "run_times": ["r²SCAN relaxation of the bulk, in our DFT code (2 atoms): 7 s on 16 vCPUs (AMD EPYC).", "search for the boundary's low forms, on the learned potentials NEP89, PET-MAD-XS and PET-MAD, 5 runs: 5,450 to 5,519 s each on 32 vCPUs (AMD EPYC, Intel Xeon).", "anneals by molecular dynamics, and relaxations with a learned potential, and not DFT, 3 runs (204 to 222 atoms): 449 to 535 s each on one shared H100.", "r²SCAN relaxation of a form of the boundary, in our DFT code, 3 runs (214 to 222 atoms): 200 to 349 s each on 16 vCPUs (AMD EPYC, Intel Xeon 6975P-C, Intel Xeon Platinum 8488C).", "r²SCAN single points of the grains' perfect crystals, in our DFT code, 2 runs (2 atoms): 7 to 14 s each on one H100.", "r²SCAN relaxation of a form of the boundary, in our DFT code, 12 runs (204 to 218 atoms): 11 to 17 s each on one H100.", "r²SCAN single point of the bicrystal, in our DFT code, 2 runs (204 to 222 atoms): 56 to 82 s each on one H100.", "PBEsol relaxation of the bulk, in our DFT code (2 atoms): 8 s on one H200.", "PBEsol single point of the bicrystal, in our DFT code (222 atoms): 41 s on one H100.", "PBEsol single points of the grains' perfect crystals, in our DFT code (2 atoms): 13 s on one H100.", "RPBE relaxation of the bulk, in our DFT code (2 atoms): 7 s on one H200.", "RPBE single point of the bicrystal, in our DFT code (222 atoms): 43 s on one H100.", "RPBE single points of the grains' perfect crystals, in our DFT code (2 atoms): 13 s on one H100.", "r²SCAN transmission in our DFT code, 2 runs (309 to 318 atoms): 150 to 165 s each on one H100.", "PBEsol transmission in our DFT code (318 atoms): 121 s on one H100.", "LAK transmission in our DFT code (318 atoms): 188 s on one H100."]}